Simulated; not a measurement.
{"formula": "Mg2RuGe", "space_group": "P6_3/mmc", "property": "optical response and colour of a metal", "method": {"name": "r²SCAN", "program": "dft", "known_error": "In our tests on 21 metals, its reflectance near 633 nm missed the measured one by 4 percentage points in the median, but by 19 to 28 in copper, TiN and AuAl₂, and in an earlier test by 38 in VN."}, "notes": ["The spectrum is that of independent particles, without local fields or spin–orbit coupling. The free electrons' damping isn't calculated, but taken as 0.1 eV. The transitions between bands are smeared by 0.1 eV, and their lifetimes, which would smooth peaks and dips, are left out.", "The lowest plasmon is taken as the first energy at which ε₁ rises through zero with an ε₂ under 2, or under 5 if that zero is sharp. The strongest peak of energy loss can lie far higher. Over 8 eV ε₁ often grazes zero, so the plasmon can be many eV wide, and another zero could have counted. Its energy hasn't been tested against measurement."], "structure": {"cell": {"a": 4.255, "c": 8.897}, "sites": [["Mg", "4f", "1/3", "2/3", 0.5822], ["Ru", "2c", "1/3", "2/3", 0.25], ["Ge", "2b", 0, 0, 0.25]], "relaxed_in": "r²SCAN", "starting_structure": "a calculated one from the Alexandria database"}, "values": {"unscreened_plasma_energy_of_free_electrons_eV": 5.05, "least_unscreened_plasma_energy_over_polarisations_eV": 3.27, "polarisation_of_plasmon_and_onset": "across c", "lowest_plasmon_eV": 16.62, "interband_onset_eV": null, "reflectance_percent": {"450 nm": 41, "550 nm": 48, "633 nm": 51, "650 nm": 52}, "permittivity_at_633_nm": {"ε1": -2.8, "ε2": 10}, "interband_ε2": {"0.5 eV": 26, "0.75 eV": 14, "1 eV": 17, "1.25 eV": 17, "1.5 eV": 18, "2 eV": 9.5, "3 eV": 8.4, "5 eV": 8.0}, "plasmonic_quality_−ε1/ε2_at_633_nm": 0.28, "colour_CIELAB": {"L*": 75, "a*": 0, "b*": 7, "C*": 7}, "sunlight_absorbed_by_an_opaque_piece_percent": 45, "daylight_through_a_10_nm_film_percent": 39, "width_of_hyperbolic_range_eV": 0.16, "absorption_of_a_small_sphere_in_water_um2_per_um3": {"400 to 700 nm": 22, "700 to 1350 nm": 7.0}, "mean_interband_ε2_from_800_to_2500_nm": 18}, "ground_state": {"method": "r²SCAN", "program": "dft", "energy_above_hull_meV_per_atom": 46, "magnetic_order": "none"}, "notes_on_the_results": {"notes": ["The DFT code found the electrons' ground state again for the spectrum, with its own PAW datasets, at the structure that an earlier build had relaxed. The spectrum's ε₁ includes, at each photon energy, the part from the empty bands above those that are summed, and from the atoms' cores where their datasets allow that.", "A reflectance is a flat surface's at normal incidence, and the colour is that of its mirror reflection in daylight. They and ε are means over polarisations. The film is free-standing, and the sunlight is AM1.5G. The sphere is far smaller than the wavelength, and a value for a range is a mean over photon energy.", "The crystal is so anisotropic that the film is calculated from the whole tensor of ε, and not from its mean. The film's value is the daylight that passes through flat grains which are much wider than the wavelength, averaged over all their orientations, for unpolarised light that falls face on. A single crystal 10 nm thick would pass 34 to 44%, depending on its orientation. A film whose grains are far smaller than its thickness would pass 40%, by Bruggeman's effective medium. We haven't tested either model of the grains against a measured film, and grains of a size between them can give a value outside both.", "The free electrons' plasma energy is 5.05 eV (5.7 across c and 3.3 along c). The plasmon is given for light polarised across c, where the crystal conducts best. That polarisation's ε₁ first rises through zero at 3.11 eV, but with an ε₂ of 7.1 that is too damped to count as a plasmon. The lowest zero that is sharp, or has little loss, is the plasmon at 16.62 eV.", "Up to 8 eV, the mean ε₂ of the transitions between bands has local peaks of 21 at 1.2 eV, 11 at 3.9 eV and 10 at 5.4 eV. For light polarised across c, the ε₂ of the transitions between bands is already over 1 at 0.3 eV, the lowest energy that is looked at, so no onset is given. A clear window, in which it stays under 1 just above the plasmon, is looked for only where the plasmon lies under 5 eV.", "At 633 nm, by axis, ε is −7.9 + 12i across c and 7.5 + 5.8i along c. Depending on the polarisation, it reflects 62% across c and 29% along c, a contrast of 33 points.", "Between 0.5 and 5 eV, a small sphere of it in water absorbs with its most prominent peak at 3.32 eV, where its cross-section for each volume is 33 μm² per μm³ and ε is 0.11 + 7.0i for the polarisation that absorbs most. By 5 eV that cross-section has risen further, to 45. The sphere's plasmon needs ε₁ near −3.5 and a small ε₂.", "From 1.56 eV to 1.72 eV the crystal is hyperbolic: ε₁ is negative for one polarisation and positive for another, and in both larger in size than ε₂. The loss matters least at 1.64 eV, where ε is −17 + 15i across c and 7.0 + 5.4i along c. Its lower end is set by the negative ε₁, and just beyond it ε is −21 + 22i across c. Its upper end is set by the negative ε₁, and just beyond it ε is −13 + 13i across c."]}, "run_times": {"this_property": ["r²SCAN single point with independent-particle optics (8 atoms, 500 k-points, 54 empty bands, k·p interpolation between the k-points): 48 s on 16 vCPUs (Intel Xeon)."]}}